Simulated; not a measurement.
{"formula": "Zn2MnSiO4(OH)2", "space_group": "P2_1/c", "property": "band gap", "method": {"name": "HSE06, without phonons or spin–orbit coupling", "program": "dft", "known_error": "In our tests on eight chalcogenides of divalent manganese, HSE06 missed the measured gap by 0.3 eV on average, and was about 1 eV too narrow in the one oxide."}, "notes": ["Excitations within a partly filled d shell can absorb light far below this gap.", "Coordinates of k are in the reciprocal axes of the conventional cell.", "The remaining notes are on the crystal's structure and ground state.", "r²SCAN+U can choose the wrong magnetic order, or give one to a crystal that really has none."], "structure": {"cell": {"a": 11.755, "b": 5.297, "c": 8.177, "beta": 95.6}, "sites": [["Zn", "4e", 0.0801, 0.0649, 0.271], ["Zn", "4e", 0.2498, 0.0609, 0.6062], ["Mn", "4e", 0.4522, 0.7427, 0.3928], ["H", "4e", 0.3632, 0.2798, 0.9075], ["H", "4e", 0.3662, -0.0204, 0.1449], ["Si", "4e", 0.1704, 0.565, 0.4307], ["O", "4e", 0.0646, 0.0744, 0.8203], ["O", "4e", 0.139, 0.6391, 0.96], ["O", "4e", 0.1932, 0.0801, 0.1075], ["O", "4e", 0.2842, 0.5381, 0.3323], ["O", "4e", 0.3843, 0.0901, 0.4885], ["O", "4e", 0.4432, 0.5873, 0.6504]], "relaxed_in": "r²SCAN+U (U = 1.7 eV on Mn)", "starting_structure": "a measured one from the Crystallography Open Database"}, "values": {"band_gap_eV": 2.82, "gap_type": "indirect", "valence_top_at": "zone-boundary point k = (0, 0, 0.5)", "conduction_bottom_at": "Γ", "least_direct_gap_eV": 2.89, "least_direct_gap_at": "Γ", "sizes_of_the_largest_moments_within_atomic_spheres_μB": {"Mn": 4.28}}, "ground_state": {"method": "r²SCAN+U", "program": "dft", "energy_above_hull_meV_per_atom": 0, "band_gap_eV": 1.74, "magnetic_order": "antiferromagnetic"}, "run_times": {"this_property": ["HSE06 single point with band energies (48 atoms, 18 k-points, bands at 6 k-points, spin-polarised): 78 s on 32 vCPUs (AMD EPYC)."]}}